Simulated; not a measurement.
{"material": "amorphous SiO₂/largely crystalline HfO₂ with an oxide layer of 50% Al and 50% Ca", "family": "dipole layers between amorphous silica and largely crystalline hafnia", "design": {"dopant": "Ca", "codopant": "Al", "share": 50}, "added_cations_1e14_per_cm2": {"Al": 3.63, "Ca": 3.63}, "method": "Learned potentials made this structure. NEP89 quenched the two films, and PET-MAD relaxed them, and then, with every mass set to 25 u, melted the middle of the stack at 5000 K, held it at 3200 K for 4.5 ps, cooled it to 1400 K in 9 ps and then to 100 K, and relaxed it. r²SCAN at 500 eV (PAW, Γ point, dipole correction) then relaxed it for up to 12 steps, towards 0.12 eV/Å. Atoms tagged 0 stayed where the potentials put them, and those tagged 2 moved as one body. The undoped stacks' and crystalline oxides' values were calculated beforehand in the DFT code, with the same PAW files. A threshold shift is the vacuum step of a blank, which is the same stack with a layer of HfO₂, less this stack's.", "check_against_measurements": "This method missed its check: for six elements, differences between mean shifts were 0.32 V off, where 0.25 was allowed and predicting no change gives 0.44. That supports a large change's direction, and not its size. The other quantities are unchecked. Measured with Al alone, in other stacks: +40 mV for each 10¹⁴/cm² (Suarez-Segovia et al., IEEE Electron Device Letters), and +0.12 V for 0.56 nm of its oxide (Zheng et al., IEEE Transactions on Electron Devices, 2022). No measured shift was compared for Ca.", "limits": "There is no silicon channel, gate metal or fixed charge, and the layer was put at the interface by hand. The potentials have no explicit long-range electrostatics. PET-MAD's energies favour large dipoles more than r²SCAN's do, so it probably exaggerates differences between layers. The slab's free faces can set its gap. The melt's height is fixed by an assumed volume for each oxide, which the added thickness mostly repeats.", "note": "This is one small glass. Its step scatters from glass to glass by 0.6 to 1.2 V, depending on the layer, so only the mean of many is a prediction. A state's shares are as the DFT code divides it among the atoms, and another division would give other shares.", "zero_of_the_shifts": "The blank only adds HfO₂ to HfO₂, which should shift nothing, yet its vacuum step lies 0.26 ± 0.05 V from that of the stack with no layer, for an unknown cause. So the zero of these shifts is unsure by about that much, and those from the blank were mostly more negative than the measured ones.", "threshold_shift_of_all_cells_V": {"mean": -0.407, "standard_error": 0.08, "cells": 128, "mean_from_the_stack_with_no_layer": -0.143}, "r2SCAN": {"vacuum_step_hafnia_less_silica_eV": -1.8, "slab_gap_eV": 3.562, "highest_filled_state_shares": {"O": 0.95, "Si": 0.0, "Hf": 0.04, "Al": 0.0, "Ca": 0.0}, "lowest_empty_state_shares": {"O": 0.43, "Si": 0.0, "Hf": 0.57, "Al": 0.0, "Ca": 0.0}, "threshold_shift_V": 0.125, "largest_force_left_eV_per_angstrom": 0.815, "dopants": {"Al": {"effective_coordination_number": 3.94, "oxygen_bond_angstrom": 1.751, "share_of_its_oxygens_on_Si": 0.57, "share_of_its_oxygens_on_Hf": 0.43}, "Ca": {"effective_coordination_number": 4.31, "oxygen_bond_angstrom": 2.346, "share_of_its_oxygens_on_Si": 0.59, "share_of_its_oxygens_on_Hf": 0.59}}, "Si_O_Si_bridges": 41, "oxygens_on_one_Si": 14, "O_O_bonds": 0}, "structure_from_the_learned_potentials": {"cell_angstrom": [10.5, 10.5, 29.0], "elements": "O O O Si O O O Si Si Si O O O O Si O O O O O O O O O O Si Si O O O Si Si O Si O O Si O O O Si Si Si O Si O O Si O O O O O O O O Si O Si O O Si Si O Si O Si Si O Si O O O Hf O O Hf O O Hf O O O Hf O O Hf Hf Hf O O Hf Hf O O O Hf Hf O O O O O O O Hf O Hf Hf Hf O O O O O O O Hf O O Hf O O Hf O Hf O O O Hf Hf O Hf O O O O O O O O Hf Hf O Al Ca O Al Al O O O Ca O O O O O Ca O Al Ca", "tags": "100111011010110110000010100110101110001000001010011100100010110000110111221221111112122221112211212222122111121212221111221121111111212112222121111111111111111111", "positions_angstrom": [[8.409, 7.624, 14.452], [8.244, 7.063, 5.38], [1.873, 1.411, 7.199], [5.055, 2.782, 12.297], [8.57, 1.779, 10.462], [2.334, 5.991, 10.275], [1.326, 9.439, 7.468], [7.146, 6.347, 10.884], [9.781, 2.68, 9.853], [7.905, 9.722, 8.675], [4.048, 1.642, 12.965], [9.821, 8.393, 6.658], [8.215, 7.194, 11.906], [2.621, 0.616, 14.91], [4.308, 3.884, 6.588], [4.077, 8.827, 12.099], [6.976, 4.921, 11.529], [9.495, 9.501, 9.005], [7.973, 9.884, 5.464], [5.726, 4.216, 5.865], [7.394, 2.097, 5.732], [3.8, 10.243, 7.693], [9.478, 3.617, 13.746], [7.485, 3.846, 7.781], [7.555, 6.163, 9.345], [7.238, 3.66, 6.169], [0.405, 1.994, 6.948], [0.363, 2.796, 11.012], [6.209, 2.4, 9.436], [1.698, 5.361, 7.935], [5.451, 7.998, 12.257], [2.68, 9.256, 8.316], [4.458, 3.505, 10.958], [2.547, 9.155, 11.575], [2.071, 10.464, 12.396], [7.784, 0.582, 7.794], [1.443, 4.853, 6.404], [3.001, 4.612, 5.894], [9.33, 9.556, 12.954], [8.394, 4.509, 5.39], [8.338, 4.94, 8.639], [3.43, 1.327, 7.589], [1.965, 6.646, 8.874], [0.536, 7.417, 8.931], [8.213, 8.454, 13.009], [4.382, 4.26, 8.192], [9.277, 4.21, 9.684], [0.031, 8.687, 8.061], [7.431, 8.528, 7.637], [1.395, 2.349, 13.384], [2.496, 9.486, 9.964], [6.613, 9.068, 12.824], [0.649, 3.451, 6.312], [0.347, 5.81, 5.601], [7.03, 10.27, 9.985], [4.195, 2.248, 6.501], [9.213, 5.822, 5.916], [9.158, 5.789, 7.543], [7.018, 1.392, 10.418], [9.852, 1.128, 6.068], [5.58, 6.782, 13.325], [2.503, 1.189, 13.402], [8.248, 0.815, 6.241], [3.086, 7.684, 8.255], [8.273, 8.459, 6.221], [10.147, 2.132, 8.344], [1.915, 6.196, 11.811], [4.75, 3.139, 9.394], [3.798, 1.894, 9.061], [9.543, 3.879, 15.404], [1.64, 7.827, 11.958], [5.878, 7.393, 10.825], [9.215, 0.982, 21.344], [5.292, 9.819, 22.045], [7.366, 5.192, 18.63], [4.018, 2.676, 23.243], [5.491, 6.139, 21.732], [7.137, 9.392, 17.932], [9.565, 7.843, 20.958], [4.357, 4.217, 19.095], [9.633, 3.597, 18.385], [1.427, 6.493, 19.788], [1.603, 0.676, 17.602], [2.911, 7.702, 22.989], [9.824, 7.73, 17.198], [1.123, 4.352, 21.55], [5.385, 2.606, 21.702], [7.845, 0.939, 22.881], [0.454, 6.348, 21.532], [10.13, 10.065, 19.27], [5.797, 9.316, 20.058], [10.021, 1.618, 18.017], [2.671, 4.355, 22.852], [3.472, 9.657, 23.438], [8.995, 3.79, 21.048], [7.145, 6.976, 20.653], [0.053, 2.55, 21.809], [3.523, 7.835, 15.947], [6.09, 8.088, 22.534], [6.94, 5.927, 23.23], [3.877, 4.259, 21.207], [6.406, 4.325, 21.325], [4.887, 6.182, 19.657], [8.805, 9.46, 22.843], [1.217, 8.297, 22.08], [8.238, 8.687, 16.343], [8.02, 1.562, 18.587], [5.786, 0.074, 14.442], [7.906, 3.504, 19.391], [8.066, 7.561, 22.404], [9.8, 10.24, 16.597], [9.214, 2.609, 23.362], [4.83, 9.096, 15.148], [1.54, 2.685, 23.414], [1.642, 6.111, 23.293], [1.195, 0.693, 21.874], [4.346, 0.518, 18.286], [6.349, 7.59, 18.828], [3.181, 2.68, 18.697], [5.358, 4.436, 17.179], [10.302, 9.789, 21.281], [3.945, 7.729, 21.331], [2.079, 7.803, 17.485], [3.415, 1.495, 16.54], [6.229, 10.496, 23.62], [6.214, 0.447, 18.958], [7.004, 7.017, 16.89], [0.732, 1.978, 19.749], [7.99, 4.433, 15.748], [3.105, 7.508, 19.27], [2.475, 0.921, 19.481], [4.004, 5.935, 15.279], [7.977, 4.253, 22.728], [2.235, 9.38, 19.555], [6.508, 0.878, 21.316], [3.011, 5.31, 17.934], [3.009, 3.26, 15.907], [6.739, 2.692, 23.21], [9.37, 5.985, 22.74], [3.895, 0.88, 21.367], [4.096, 5.967, 23.251], [0.615, 9.188, 17.774], [2.77, 1.076, 23.013], [5.807, 2.662, 19.548], [3.749, 4.684, 16.452], [7.6, 5.216, 13.531], [0.067, 5.089, 15.69], [0.392, 3.567, 12.58], [6.956, 5.233, 16.933], [4.567, 7.937, 17.884], [5.314, 3.912, 13.447], [9.874, 2.42, 16.068], [0.584, 5.555, 17.842], [1.965, 8.105, 14.921], [3.124, 5.679, 12.676], [5.247, 1.361, 15.77], [0.642, 5.361, 12.405], [7.573, 10.259, 15.112], [0.27, 6.96, 14.314], [6.313, 1.723, 11.922], [4.479, 5.466, 13.62], [9.768, 0.705, 14.435]]}, "structure_after_r2SCAN": {"cell_angstrom": [10.5, 10.5, 29.0], "elements": "O O O Si O O O Si Si Si O O O O Si O O O O O O O O O O Si Si O O O Si Si O Si O O Si O O O Si Si Si O Si O O Si O O O O O O O O Si O Si O O Si Si O Si O Si Si O Si O O O Hf O O Hf O O Hf O O O Hf O O Hf Hf Hf O O Hf Hf O O O Hf Hf O O O O O O O Hf O Hf Hf Hf O O O O O O O Hf O O Hf O O Hf O Hf O O O Hf Hf O Hf O O O O O O O O Hf Hf O Al Ca O Al Al O O O Ca O O O O O Ca O Al Ca", "tags": "100111011010110110000010100110101110001000001010011100100010110000110111221221111112122221112211212222122111121212221111221121111111212112222121111111111111111111", "positions_angstrom": [[8.535, 7.398, 14.238], [8.244, 7.063, 5.38], [1.873, 1.411, 7.199], [5.159, 2.761, 12.27], [8.626, 1.786, 10.428], [2.314, 6.035, 10.299], [1.326, 9.439, 7.468], [7.068, 6.306, 10.826], [9.819, 2.702, 9.83], [7.905, 9.722, 8.675], [4.247, 1.512, 12.885], [9.821, 8.393, 6.658], [8.225, 7.148, 11.706], [2.523, 0.625, 14.739], [4.308, 3.884, 6.588], [4.126, 8.911, 12.096], [6.897, 4.907, 11.53], [9.495, 9.501, 9.005], [7.973, 9.884, 5.464], [5.726, 4.216, 5.865], [7.394, 2.097, 5.732], [3.8, 10.243, 7.693], [9.653, 3.434, 13.562], [7.485, 3.846, 7.781], [7.439, 6.102, 9.288], [7.238, 3.66, 6.169], [0.405, 1.994, 6.948], [0.472, 2.83, 10.908], [6.221, 2.38, 9.41], [1.698, 5.361, 7.935], [5.46, 7.994, 12.228], [2.68, 9.256, 8.316], [4.492, 3.477, 10.957], [2.591, 9.218, 11.55], [2.079, 10.557, 12.303], [7.784, 0.582, 7.794], [1.443, 4.853, 6.404], [3.001, 4.612, 5.894], [9.422, 9.437, 12.84], [8.394, 4.509, 5.39], [8.338, 4.94, 8.639], [3.43, 1.327, 7.589], [1.965, 6.646, 8.874], [0.536, 7.417, 8.931], [8.312, 8.334, 12.858], [4.382, 4.26, 8.192], [9.274, 4.232, 9.701], [0.031, 8.687, 8.061], [7.431, 8.528, 7.637], [1.803, 2.604, 13.163], [2.515, 9.504, 9.95], [6.708, 8.996, 12.725], [0.649, 3.451, 6.312], [0.347, 5.81, 5.601], [7.05, 10.275, 9.988], [4.195, 2.248, 6.501], [9.213, 5.822, 5.916], [9.158, 5.789, 7.543], [7.077, 1.403, 10.388], [9.852, 1.128, 6.068], [5.576, 6.814, 13.331], [2.662, 1.27, 13.264], [8.248, 0.815, 6.241], [3.086, 7.684, 8.255], [8.273, 8.459, 6.221], [10.147, 2.132, 8.344], [1.902, 6.286, 11.83], [4.766, 3.127, 9.385], [3.798, 1.894, 9.061], [9.708, 3.476, 15.226], [1.688, 7.917, 11.999], [5.789, 7.336, 10.797], [9.375, 0.438, 21.125], [5.452, 9.275, 21.826], [7.466, 4.61, 18.432], [4.178, 2.132, 23.024], [5.651, 5.595, 21.513], [7.309, 8.914, 17.811], [9.723, 7.305, 20.737], [4.626, 3.69, 18.885], [9.805, 3.05, 18.181], [1.599, 5.909, 19.621], [1.783, 0.257, 17.363], [3.071, 7.158, 22.77], [10.032, 7.348, 16.694], [1.283, 3.808, 21.33], [5.545, 2.062, 21.483], [8.005, 0.395, 22.661], [0.613, 5.804, 21.313], [10.486, 9.535, 19.03], [5.911, 8.791, 19.842], [10.189, 1.042, 17.811], [2.831, 3.811, 22.633], [3.632, 9.112, 23.218], [9.155, 3.246, 20.837], [7.318, 6.456, 20.423], [0.212, 2.006, 21.59], [3.647, 7.744, 15.915], [6.25, 7.543, 22.315], [7.1, 5.383, 23.011], [4.037, 3.715, 20.988], [6.565, 3.781, 21.106], [5.092, 5.685, 19.438], [8.965, 8.916, 22.624], [1.376, 7.753, 21.86], [8.358, 8.385, 16.168], [8.193, 1.012, 18.403], [5.933, -0.042, 14.33], [8.103, 2.95, 19.164], [8.226, 7.017, 22.185], [9.904, 9.869, 16.453], [9.374, 2.065, 23.143], [4.845, 9.057, 15.065], [1.7, 2.141, 23.195], [1.801, 5.566, 23.074], [1.355, 0.149, 21.655], [4.518, 0.044, 18.026], [6.521, 7.121, 18.65], [3.385, 2.182, 18.504], [5.506, 4.096, 16.893], [10.462, 9.245, 21.062], [4.104, 7.185, 21.112], [2.179, 7.001, 17.312], [3.506, 1.271, 16.392], [6.388, 9.952, 23.401], [6.347, -0.042, 18.779], [7.216, 6.582, 16.732], [0.916, 1.48, 19.546], [8.161, 4.039, 15.543], [3.265, 6.878, 19.065], [2.633, 0.36, 19.238], [3.945, 5.84, 15.211], [8.137, 3.709, 22.508], [2.533, 8.819, 19.163], [6.668, 0.334, 21.097], [3.243, 4.809, 17.901], [3.044, 3.067, 15.862], [6.898, 2.148, 22.991], [9.53, 5.441, 22.521], [4.054, 0.336, 21.147], [4.256, 5.423, 23.032], [0.94, 8.663, 17.349], [2.93, 0.531, 22.794], [5.996, 2.109, 19.323], [3.897, 4.465, 16.29], [7.912, 5.095, 13.385], [0.239, 4.653, 15.634], [0.558, 3.596, 12.46], [7.139, 4.8, 16.735], [4.7, 7.481, 17.647], [5.295, 3.876, 13.446], [10.052, 1.992, 15.822], [0.956, 4.694, 17.764], [1.846, 8.446, 15.402], [3.124, 5.814, 12.702], [5.33, 1.262, 15.604], [0.645, 5.428, 12.421], [7.622, 9.96, 15.08], [0.414, 6.713, 14.735], [6.452, 1.772, 11.899], [4.527, 5.453, 13.54], [10.474, 0.21, 14.345]]}, "run_times": ["melt and quench of 2 cells with the learned potential PET-MAD, 64 runs (162 atoms): 1,917 to 4,628 s each on 4 vCPUs (AMD EPYC, Intel Xeon).", "r²SCAN relaxation, 128 runs (162 atoms): 103 to 1,247 s each on 16 vCPUs (AMD EPYC, Intel Xeon).", "HSE06 single point, 4 runs (162 atoms): 404 to 486 s each on 16 vCPUs (AMD EPYC)."]}